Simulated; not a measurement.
{"formula": "Bi14Mo5O36", "space_group": "C2", "property": "orbital make-up of the electronic states", "method": {"name": "r²SCAN, with Löwdin's projections of the states", "program": "our DFT code", "known_error": "In our tests on 61 crystals, our DFT code and VASP agreed within 0.05 eV on a centre and 1 point on a share nine times in ten, but another choice of orbitals often changes a share by 10 to 60% of itself, and typically moves a centre by 0.1 eV, or by 0.3 for an early metal's d and 0.7 for a metal's p."}, "notes": ["Our DFT code projects the states on free atoms' orbitals, made orthogonal by Löwdin's method, and our own script averages over energy, so counts and shares are approximate.", "A shell's centre is the mean energy of the middle 80% of its filled states, over all its element's atoms, and its marks are the means around their 10% and 90% points. Its count includes its share of the bonds, so a formally empty shell has one too.", "What a shell has below the lowest energy that is counted, as in the 2s bands of N, O and F, is left out, so its count can be short.", "Energies are from the valence-band top, and states are counted down to −12 eV, or −17 for Bi 6s. A shell may have gaps between its marks, so its centre is a mean and needn't be a level. Weight in a distant band can pull a mark far out, and the centre too.", "The shares of the highest filled and the lowest empty state are means over any states that are degenerate with them. Those within 0.3 eV can differ, since a flatter band nearby can outweigh that state.", "The rest of the states lies in shells that aren't named, such as most elements' outer s, or in no orbital, as between the atoms. Most metals' empty p shells aren't projected on, so their neighbours' counts and shares take in part of that weight.", "These states are calculated without spin–orbit coupling, which would split Bi 6p."], "structure": {"cell": {"a": 34.482, "b": 5.665, "c": 8.664, "beta": 99.48}, "sites": [["Bi", "4c", 0.0263, 0, 0.327], ["Bi", "4c", 0.0518, 0.5, 0.6067], ["Bi", "4c", 0.1049, 0.4772, 0.2676], ["Bi", "4c", 0.1301, 0.9735, 0.557], ["Bi", "4c", 0.1805, 0.0077, 0.2252], ["Bi", "4c", 0.2101, 0.5616, 0.5322], ["Bi", "4c", 0.2414, 0.0032, 0.8111], ["Mo", "2a", 0, 0.4906, 0], ["Mo", "4c", 0.0813, 0.9862, 0.94], ["Mo", "4c", 0.1611, 0.5157, 0.9007], ["O", "2b", 0, 0.2136, 0.5], ["O", "2b", 0, 0.7106, 0.5], ["O", "4c", 0.0137, 0.3199, 0.8451], ["O", "4c", 0.0393, 0.6707, 0.0896], ["O", "4c", 0.0451, 0.8552, 0.7942], ["O", "4c", 0.0683, 0.1389, 0.1049], ["O", "4c", 0.0733, 0.2666, 0.4287], ["O", "4c", 0.0764, 0.7555, 0.4466], ["O", "4c", 0.1052, 0.1895, 0.8351], ["O", "4c", 0.1181, 0.7768, 0.0165], ["O", "4c", 0.1282, 0.6139, 0.7291], ["O", "4c", 0.1497, 0.2128, 0.3777], ["O", "4c", 0.1525, 0.7272, 0.3924], ["O", "4c", 0.1559, 0.3711, 0.0839], ["O", "4c", 0.1918, 0.3157, 0.819], ["O", "4c", 0.195, 0.7467, 0.9577], ["O", "4c", 0.198, 0.9095, 0.6251], ["O", "4c", 0.2317, 0.7313, 0.3422], ["O", "4c", 0.2329, 0.2142, 0.3064]], "relaxed_in": "r²SCAN", "starting_structure": "a calculated one from the Materials Project"}, "values": {"filled_shells": {"Bi 6s": {"electrons_per_atom": 1.8, "centre_eV": -7.91, "lower_mark_eV": -9.9, "upper_mark_eV": -0.7}, "Bi 6p": {"electrons_per_atom": 1.3, "centre_eV": -3.39, "lower_mark_eV": -5.1, "upper_mark_eV": -1.1}, "Mo 4d": {"electrons_per_atom": 3.4, "centre_eV": -4.34, "lower_mark_eV": -5.3, "upper_mark_eV": -2.7}, "O 2p": {"electrons_per_atom": 4.9, "centre_eV": -2.52, "lower_mark_eV": -5.1, "upper_mark_eV": -0.7}}, "shares_within_0.3_eV_of_the_valence_band_top_percent": {"O 2p": 75, "Bi 6s": 17, "Bi 6p": 6, "Mo 4d": 1, "the rest": 2}, "shares_within_0.3_eV_of_the_conduction_band_bottom_percent": {"Mo 4d": 51, "O 2p": 29, "Bi 6p": 13, "the rest": 6}, "shares_of_the_highest_filled_state_percent": {"O 2p": 78, "Bi 6s": 15, "Bi 6p": 4, "the rest": 3}, "shares_of_the_lowest_empty_state_percent": {"Mo 4d": 47, "O 2p": 25, "Bi 6p": 19, "the rest": 9}}, "ground_state": {"method": "r²SCAN", "program": "our DFT code", "energy_above_hull_meV_per_atom": 1, "magnetic_order": "none"}, "notes_on_the_results": {"notes": ["The remaining notes are on the crystal's structure and ground state.", "Without spin–orbit coupling, a wide gap in r²SCAN of an oxide of Bi is typically within about 10% of the measured edge of absorption."]}, "run_times": {"this_property": ["Our DFT code, r²SCAN single point with density of states (55 atoms, 75 k-points, 700-point k-mesh for the density of states): 15 min on 16 vCPUs (AMD EPYC)."]}}